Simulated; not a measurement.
{"formula": "C13H18N6O", "space_group": "P-1", "property": "Bader charges", "method": {"name": "r²SCAN+rVV10, with Bader's analysis of the density", "program": "our DFT code", "known_error": "In our tests on over 100 crystals, our DFT code's and VASP's mean charges of an element differed by 0.01 e in the median, and by about 0.3 e at most, in perchlorates, where our DFT code's match a calculation with all the electrons."}, "notes": ["Sites are numbered by element in the order of the structure's list, and are given only where an element's atoms differ by 0.05 e or more.", "A Bader charge is not an oxidation state: in a salt it's usually smaller, and in an alloy it also counts how the atoms share the space.", "Our own script averages the atoms' charges, and gives any maximum of the density on a bond between two like atoms of a non-metal or metalloid to those atoms.", "The remaining notes are on the crystal's structure and ground state.", "In a crystal of molecules, the gap in r²SCAN+rVV10 was typically 35 to 45% narrower than by G₀W₀ in our tests."], "structure": {"cell": {"a": 9.363, "b": 9.374, "c": 9.419, "alpha": 82.58, "beta": 63.58, "gamma": 61.54}, "sites": [["C", "2i", 0.0211, 0.1683, 0.404], ["C", "2i", 0.0581, 0.4218, 0.3274], ["C", "2i", 0.1221, 0.4618, 0.6502], ["C", "2i", 0.2023, 0.7777, 0.8794], ["C", "2i", 0.2233, 0.9952, 0.699], ["C", "2i", 0.2203, 0.7369, 0.0184], ["C", "2i", 0.252, 0.9536, 0.9581], ["C", "2i", 0.2971, 0.1995, 0.3212], ["C", "2i", 0.2847, 0.0868, 0.9678], ["C", "2i", 0.3106, 0.323, 0.9006], ["C", "2i", 0.3345, 0.3287, 0.2822], ["C", "2i", 0.4184, 0.3545, 0.6045], ["C", "2i", 0.4616, 0.331, 0.7469], ["H", "2i", -0.0064, 0.8641, 0.6941], ["H", "2i", 0.0989, 0.0563, 0.4432], ["H", "2i", 0.1123, 0.7598, 0.4996], ["H", "2i", 0.0961, 0.1072, 0.7273], ["H", "2i", 0.1455, 0.3358, 0.6481], ["H", "2i", 0.184, 0.7184, 0.8024], ["H", "2i", 0.2433, 0.9114, 0.6138], ["H", "2i", 0.1898, 0.4426, 0.9312], ["H", "2i", 0.2122, 0.6369, 0.0871], ["H", "2i", 0.3267, 0.0801, 0.0616], ["H", "2i", 0.3331, 1.0266, 0.6482], ["H", "2i", 0.3276, 0.8248, 0.216], ["H", "2i", 0.3519, 0.3008, 0.9972], ["H", "2i", 0.3763, 0.0717, 0.3286], ["H", "2i", 0.4238, 0.2415, 0.5762], ["H", "2i", 0.4595, 0.3297, 0.2516], ["H", "2i", 0.4769, 0.4347, 0.7679], ["H", "2i", 0.4743, 0.629, 0.4969], ["O", "2i", 0.3732, 0.8155, 0.2955], ["N", "2i", 0.1209, 0.2602, 0.3501], ["N", "2i", 0.186, 0.466, 0.2877], ["N", "2i", 0.2225, 0.9151, 0.8421], ["N", "2i", 0.2454, 0.4954, 0.6338], ["N", "2i", 0.2514, 0.8462, 0.0659], ["N", "2i", 0.267, 0.2018, 0.8781]], "relaxed_in": "r²SCAN+rVV10", "starting_structure": "a measured one from the Crystallography Open Database"}, "values": {"mean_charges_e": {"C": 0.55, "H": 0.1, "O": -1.2, "N": -1.27}, "charges_of_unlike_sites_e": {"C1": 0.33, "C2": 1.0, "C3": 0.78, "C4": 0.34, "C5": 0.33, "C6": 0.45, "C7": 1.0, "C8": 0.34, "C9": 0.77, "C10": 0.35, "C11": 0.49, "C12": 0.37, "C13": 0.57, "H1": 0.04, "H2": 0.07, "H3": 0.1, "H4": 0.07, "H5": 0.07, "H6": 0.14, "H7": 0.06, "H8": 0.03, "H9": 0.14, "H10": 0.06, "H11": 0.06, "H12": 0.62, "H13": 0.03, "H14": 0.13, "H15": 0.0, "H16": 0.08, "H17": 0.01, "H18": 0.03, "N1": -1.33, "N2": -1.24, "N3": -1.32, "N4": -1.25, "N5": -1.27, "N6": -1.24}, "mean_basin_volumes_Å3": {"C": 8.6, "H": 5.9, "O": 16.0, "N": 14.2}}, "ground_state": {"method": "r²SCAN+rVV10", "program": "our DFT code", "energy_above_hull_meV_per_atom": 214, "magnetic_order": "none"}, "notes_on_the_results": {"notes": ["The remaining notes are on the crystal's structure and ground state.", "Its volume ends 8% smaller than in the measured structure from which it began. The calculation leaves out thermal and zero-point expansion."]}, "run_times": {"this_property": ["Our DFT code, r²SCAN+rVV10 single point with Bader charges (76 atoms, 4×4×4 k-mesh): 63 s on 16 vCPUs (Intel Xeon)."]}}